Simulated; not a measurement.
{"formula": "NiPd14Sb", "space_group": "Amm2", "property": "magnetocrystalline anisotropy and orbital moments", "method": {"name": "r²SCAN with spin–orbit coupling, in the projected form, by second variation, summed by tetrahedra", "program": "dft", "known_error": "On 20 ferromagnetic metals in our tests, given their measured structures and orders, it had the measured easy direction for 16 and the anisotropy constant within a factor of two for 10, but another order can reverse its sign. r²SCAN has no unique form for spins that can tilt. On 60 random magnets with small cells, in the DFT code but with smearing, older PAW data and coarser k-meshes, the spin–orbit part in its multicollinear form, which we trust less, differed from the projected form's by a median of 21%, and had the other sign for 6. In the projected form, second variation came within 10% of self-consistent runs for 56 of the 58 of those that had both."}, "notes": ["The anisotropy is for 0 K, and includes the dipolar energy. We haven't tested the orbital moments against measurements.", "An element's sites are numbered as they come in the structure.", "The remaining notes are on the crystal's structure and ground state.", "r²SCAN can give a metal moments that are too large, or that the real one lacks, and can choose the wrong order."], "caution": "Some of these results are doubtful; see the notes after them.", "structure": {"cell": {"a": 9.04, "b": 5.617, "c": 9.483}, "sites": [["Ni", "2a", 0, 0, 0], ["Pd", "2b", 0.5, 0, 0.1357], ["Pd", "2b", 0.5, 0, 0.6372], ["Pd", "4c", 0.2506, 0, 0.8129], ["Pd", "4c", 0.2538, 0, 0.3108], ["Pd", "4d", 0, 0.2507, 0.247], ["Pd", "4e", 0.5, 0.2497, 0.8877], ["Pd", "8f", 0.2415, 0.2477, 0.0604], ["Sb", "2a", 0, 0, 0.4902]], "relaxed_in": "r²SCAN", "starting_structure": "a calculated one from the Alexandria database"}, "values": {"anisotropy_constant_MJ_per_m3": 0.033, "anisotropy_energy_meV_per_magnetic_atom": 0.049, "easy_axis": "b", "hard_axis": "a", "direction_is_clear_of_the_k_point_error": false, "spin_magnetisation_T": 0.17, "orbital_moments_μB": {"spins along b": {"Ni": 0.08, "Pd1": 0.026, "Pd2": 0.034, "Pd3": 0.034, "Pd4": 0.023, "Pd5": 0.006, "Pd6": 0.037, "Pd7": 0.021}, "spins along c": {"Ni": 0.065, "Pd1": 0.029, "Pd2": 0.034, "Pd3": 0.033, "Pd4": 0.018, "Pd5": 0.016, "Pd6": 0.038, "Pd7": 0.016}}}, "ground_state": {"method": "r²SCAN", "program": "dft", "energy_above_hull_meV_per_atom": 41, "magnetic_order": "ferromagnetic"}, "notes_on_the_results": {"notes": ["Spin–orbit coupling is added to the collinear state by second variation. In r²SCAN the spin moments within atomic spheres are Ni 1.10, Pd1 0.19, Pd2 0.28, Pd3 0.21, Pd4 0.17, Pd5 0.10, Pd6 0.28, Pd7 0.16 μB.", "The easiest direction comes out as b. Spins along c cost 0.049 meV per magnetic atom more, and along a, the hardest, 0.136. The barrier between the first two is K = 0.033 MJ/m³, to within about 0.054 from the k-points and how they are summed. K is too near its error, so which direction is easier isn't settled.", "In meV per magnetic atom, the energy along c less that along b is made of +0.114 from spin–orbit coupling in second variation with smearing, −0.064 from removing the smearing and −0.002 from the dipolar fields between the atoms (without a sample's shape). Half the change in each element's spin–orbit energy is Ni −0.112, Pd +0.296, Sb −0.029. That splits what two elements cause together equally between them, and would add up to the first part if second order were exact. The shares leave out what removing the smearing adds, so they are at best a rough guide to which element causes the anisotropy.", "Orbital moments are means over a site's atoms, projected on orthogonalised (Löwdin) atomic orbitals, in second variation, and positive where parallel to the atom's spin.", "The anisotropy field 2|K|/M would be 0.49 T and the hardness 1.20, but no field, magnetic hardness or energy product is given as a value, since K's sign isn't settled.", "The dipolar part is summed over the spin density of the run without spin–orbit coupling. It leaves out each atom's field on itself, taking an atom to be all the points that lie nearest to it.", "In its projected form, r²SCAN sees the spin density only along the direction that is being tested, so a tilt of the spins away from that direction has no exchange field.", "The finest k-mesh has 4,860 points. The directions' energies are summed on it by tetrahedra, which have no smearing but converge more slowly with the k-mesh. The density, the spin and orbital moments and the elements' shares have a Gaussian smearing of 0.1 eV. The PAW data and the cutoff, of 528 eV, are the defaults of the DFT code."]}, "run_times": {"this_property": ["r²SCAN single point (16 atoms, 180 k-points, spin-polarised): 2.0 min on 8 vCPUs (Intel Xeon).", "NumPy and SciPy, dipolar sum over the spin density: 14 s on 8 vCPUs (Intel Xeon).", "r²SCAN single point with force-theorem magnetic anisotropy, continued from the converged state, 2 runs (16 atoms, 180 k-points, spin-polarised): 11 min (1,440-point k-mesh for the non-self-consistent bands) and 26 min (4,860-point k-mesh for the non-self-consistent bands) on 8 vCPUs (Intel Xeon).", "Together these used 5.3 vCPU-hours."]}}